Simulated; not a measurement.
{"formula": "Ca2BiScO6", "space_group": "P2_1/c", "property": "large polarons", "method": {"name": "r²SCAN, by Fröhlich's model and Feynman's solution of it, from the band masses, the Born charges and the vibrations at Γ", "program": "dft", "known_error": "In our tests on six simple semiconductors and halides, the electrons' coupling lay within 20% of the value that follows from measurements in five (listed by Devreese, arXiv:cond-mat/0004497) and was half of it in CuCl (whose measured phonon we took from memory), and holes, edges of d or f bands and compounds of Pb, Bi or Po weren't tested."}, "notes": ["Spin–orbit coupling is left out. Where an edge is made of the levels of Bi, other than s levels, it can change that carrier's mass severalfold, and the other values change with the mass.", "Masses are in electron masses, at the polar phonons' energy from each band edge, and α is the Fröhlich coupling. The model leaves out short-range forces, which can trap a carrier whatever its α.", "Here k is in the reciprocal vectors of the cell that is given.", "The remaining notes are on the crystal's structure and ground state.", "The gap in r²SCAN is typically 20 to 30% too narrow, by our tests."], "values": {"electron_frohlich_coupling": 2.33, "electron_polaron_binding_meV": 153, "electron_polaron_mass_m_e": 1.2, "hole_frohlich_coupling": null, "hole_polaron_binding_meV": null, "hole_polaron_mass_m_e": null, "mean_longitudinal_polar_phonon_meV": 64}, "structure": {"cell": {"a": 5.57, "b": 5.769, "c": 9.739, "beta": 124.76}, "sites": [["Ca", "4e", 0.2655, 0.0553, 0.7502], ["Bi", "2a", 0, 0, 0], ["Sc", "2d", 0.5, 0, 0.5], ["O", "4e", 0.1396, 0.0437, 0.2495], ["O", "4e", 0.2542, 0.7001, 0.0583], ["O", "4e", 0.3605, 0.2, 0.0573]], "relaxed_in": "r²SCAN", "starting_structure": "a calculated one from the Alexandria database"}, "ground_state": {"method": "r²SCAN", "program": "dft", "energy_above_hull_meV_per_atom": 0, "magnetic_order": "none"}, "notes_on_the_results": {"notes": ["ε∞ is 4.44 and ε₀ is 22.0, and 1/ε∞ − 1/ε₀, as a mean over directions, is 0.179. The longitudinal polar modes that screen most lie between 32 and 85 meV.", "Electrons, at Γ: the conductivity mass is 0.75, and α uses ⟨√m⟩² = 0.76. Summed over the polar modes, α is 2.33, and with a mean phonon of 64 meV the length √(ħ/2mω) is 8.9 Å. The polaron is bound by 153 meV, and its mass is 1.2. Another valley at the zone-boundary point k = (0.5, 0.5, −0.5), 0.13 eV further from the gap, is left out.", "Holes, at the zone-boundary point k = (0.5, 0, 0): the conductivity mass is 2.3, and α uses ⟨√m⟩² = 3.6. Summed over the polar modes, α is 5.02, and with a mean phonon of 64 meV the length √(ħ/2mω) is 4.1 Å. The polaron is bound by 347 meV, and its mass is 13. With the band's anisotropy, the coupling is taken to add to the polaron's mass as α = 5.75 would in a round band. By direction and band, the masses run from about 1.4 to 10 or more, so one mass stands for them only roughly. The polaron's mass is unsure, since at so strong a coupling it rises steeply with any error in α, and the carrier may trap itself. None of these numbers for the holes counts as a value, since in r²SCAN another valley at the zone-boundary point k = (0, 0.5, 0.5), or a flat stretch of the band, lies within 0.05 eV of their edge, and the model leaves that out."]}, "run_times": {"this_property": ["r²SCAN DFPT Γ-point phonons, permittivity and Born charges with their ground state (20 atoms, 60 k-points, further k-points of its own for the field's response): 44 s on 16 vCPUs (AMD EPYC).", "r²SCAN single point with band energies, 2 runs (20 atoms, 36 k-points, bands at 105 k-points): 9 to 11 s each on 16 vCPUs.", "r²SCAN single point with band energies, 6 runs (20 atoms, 36 k-points): from 16 s (bands at 15 k-points) to 28 s (bands at 25 k-points) on 4 vCPUs (Intel Xeon), summing to 2.3 min.", "Together these used 26 vCPU-minutes."]}}